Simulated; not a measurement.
{"formula": "HfZr2AuN", "space_group": "P4/mmm", "property": "electric field gradients and quadrupole couplings", "method": {"name": "r²SCAN", "program": "dft", "known_error": "These runs use's own PAW data, which differ from the ground state's."}, "notes": ["The gradients are for atoms at rest. Vzz is the tensor's principal value of largest size. A coupling is the size of eQVzz/h, for the isotope's tabulated quadrupole moment Q (Stone, IAEA, INDC(NDS)-0833, 2021).", "Spin–orbit coupling is left out, which can move the gradients at and beside Hf and Au. In our tests it moved some heavy elements' by next to nothing, and Bi's in Bi₂Se₃ by over half."], "caution": "Some of these results are doubtful; see the notes after them.", "structure": {"cell": {"a": 4.445, "c": 4.389}, "sites": [["Hf", "1a", 0, 0, 0], ["Zr", "2e", 0, 0.5, 0.5], ["Au", "1c", 0.5, 0.5, 0], ["N", "1b", 0, 0, 0.5]], "relaxed_in": "r²SCAN", "starting_structure": "a calculated one from the Alexandria database"}, "values": {"sites": {"Hf": {"Vzz_1e21_V_per_m2": -35.3, "asymmetry": 0.0, "isotope": "177Hf", "quadrupole_coupling_size_MHz": 2876, "highest_NQR_line_MHz": 616}, "Zr": {"Vzz_1e21_V_per_m2": -13.8, "asymmetry": 0.07, "isotope": "91Zr", "quadrupole_coupling_size_MHz": 58.8, "highest_NQR_line_MHz": 17.6}, "Au": {"Vzz_1e21_V_per_m2": -3.7, "asymmetry": 0.0, "Vzz_axis": "along c", "isotope": "197Au", "quadrupole_coupling_size_MHz": 49.0, "highest_NQR_line_MHz": 24.5}, "N": {"Vzz_1e21_V_per_m2": 0.17, "asymmetry": 0.0, "isotope": "14N", "quadrupole_coupling_size_MHz": 0.083, "highest_NQR_line_MHz": 0.062}}}, "ground_state": {"method": "r²SCAN", "program": "dft", "energy_above_hull_meV_per_atom": 91, "magnetic_order": "none"}, "notes_on_the_results": {"notes": ["By Löwdin's projections in the DFT code, Au's d orbitals hold 9.51 electrons, and dxy + dx²−y² − (dxz + dyz)/2 − dz² is −0.02, with z along the axis of Vzz. These counts move charge from anions to cations, so they compare only between sites with like neighbours, and to about 0.03 electron. A positive imbalance makes Vzz more positive, but uneven p orbitals, which aren't counted, often outweigh it.", "The gradient at Au is less sure than the known error says. Those of linear gold(I) were 11 to 38% too small, and those of square-planar gold(III) up to 1.9 mm/s off, most of all where the measured one is near zero.", "At Hf, Zr and N, a coarser mesh of k-points may change the gradient by up to a quarter, or by 0.04 × 10²¹ V/m² where it is small."]}, "run_times": {"this_property": ["r²SCAN single point with electric field gradients (5 atoms, 4,212 k-points): 77 s on 4 vCPUs (Intel Xeon).", "r²SCAN single point with electric field gradients on a coarser k-mesh as a check (5 atoms, 1,960 k-points): 25 s on 4 vCPUs (Intel Xeon).", "r²SCAN single point (5 atoms, 1,008 k-points): 11 s on 4 vCPUs (AMD EPYC).", "Together these used 7.5 vCPU-minutes."]}}